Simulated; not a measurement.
{"formula": "Y8NiSe3S4", "space_group": "R-3m", "property": "Bader charges", "method": {"name": "r²SCAN, with Bader's analysis of the density", "program": "our DFT code", "known_error": "In our tests on over 100 crystals, our DFT code's and VASP's mean charges of an element differed by 0.01 e in the median, and by about 0.3 e at most, in perchlorates, where our DFT code's match a calculation with all the electrons."}, "notes": ["Sites are numbered by element in the order of the structure's list, and are given only where an element's atoms differ by 0.05 e or more.", "A Bader charge is not an oxidation state: in a salt it's usually smaller, and in an alloy it also counts how the atoms share the space.", "Our own script averages the atoms' charges, and gives any maximum of the density on a bond between two like atoms of a non-metal or metalloid to those atoms.", "Electrons between the atoms, as in an electride, count as an atom's unless the density has a maximum there."], "values": {"mean_charges_e": {"Y": 1.71, "Ni": -2.35, "Se": -1.57, "S": -1.65}, "charges_of_unlike_sites_e": {"S1": -1.53, "S2": -1.7}, "mean_basin_volumes_Å3": {"Y": 15.8, "Ni": 29.3, "Se": 30.8, "S": 28.1}}, "structure": {"cell": {"a": 8.005, "c": 19.473}, "sites": [["Y", "6c", 0, 0, 0.2442], ["Y", "18h", 0.1562, 0.8438, 0.0823], ["Ni", "3a", 0, 0, 0], ["Se", "9e", 0.5, 0, 0], ["S", "3b", 0, 0, 0.5], ["S", "9d", 0.5, 0, 0.5]], "relaxed_in": "r²SCAN", "starting_structure": "a calculated one from the Alexandria database"}, "ground_state": {"method": "r²SCAN", "program": "our DFT code", "energy_above_hull_meV_per_atom": 23, "magnetic_order": "none"}, "run_times": {"this_property": ["Our DFT code, r²SCAN single point with Bader charges (16 atoms, 676 k-points): 26 s on 16 vCPUs (AMD EPYC)."]}}